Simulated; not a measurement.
{"formula": "Pd2P2O7", "space_group": "C2/m", "property": "effective masses", "method": {"name": "r²SCAN without spin–orbit coupling or phonons, as the bare bands' conductivity masses, averaged over each edge's carriers at 300 K", "program": "The DFT code and BoltzTraP2 26.3.1"}, "notes": ["A carrier's mass is the harmonic mean over directions.", "The distance to the next band is the least at one k-point, among the states within 0.1 eV of the edge.", "Coordinates of k are in the reciprocal axes of the conventional cell."], "caution": "Some of these results are doubtful; see the notes after them.", "values": {"electron_mass_mₑ": 1.1, "electron_masses_by_direction_mₑ": {"along b": 0.53, "at 24° from [101]": 1.1, "at 9° from [10−1]": 37}, "electron_density_of_states_mass_mₑ": 2.4, "effective_density_of_conduction_states_at_300_K_per_cm3": 9.4e+19, "conduction_bottom_at": "near k = (0.86, 0, −0.41)", "distance_to_the_next_conduction_band_eV": 0.63, "hole_mass_mₑ": 4.8, "hole_masses_by_direction_mₑ": {"along b": 3.4, "at 17° from a": 5.3, "at 17° from the normal to the ab plane": 7.4}, "hole_density_of_states_mass_mₑ": 7.6, "effective_density_of_valence_states_at_300_K_per_cm3": 5.3e+20, "valence_top_at": "near k = (0.86, 0, −0.41)", "distance_to_the_next_valence_band_eV": 0.1}, "structure": {"cell": {"a": 7.978, "b": 8.468, "c": 4.498, "beta": 113.31}, "sites": [["Pd", "4g", 0, 0.3137, 0], ["P", "4i", 0.1746, 0, 0.4175], ["O", "2c", 0, 0, 0.5], ["O", "4i", 0.342, 0, 0.7476], ["O", "8j", 0.1802, 0.1491, 0.2387]], "relaxed_in": "r²SCAN", "starting_structure": "a calculated one from the Open Quantum Materials Database"}, "ground_state": {"method": "r²SCAN", "program": "dft", "energy_above_hull_meV_per_atom": 46, "magnetic_order": "none"}, "notes_on_the_results": {"notes": ["The gap of these bands, 1.04 eV, is well under HSE06's with spin–orbit coupling, 2.77, so their edges may be other states than the real ones, or have other shapes.", "The remaining notes are on the crystal's structure and ground state.", "The crystal's relaxation began in space group C2 with 11 atoms in the primitive cell, and ended within 0.03 Å of the higher symmetry of space group C2/m.", "The crystal lies 46 meV per atom above another structure of this formula, one from the Materials Project in space group C2/c.", "In our tests on compounds of Rh, Ir, Pd, Pt or Au with oxygen or a halogen, so narrow a gap in r²SCAN was typically 45 to 65% narrower than HSE06's, which may itself be too wide."], "on_the_method": {"known_error": "We have no test on bands as narrow as its holes', whose masses depend strongly on the functional, and whose real carriers often hop as small polarons."}}, "run_times": {"this_property": ["r²SCAN single point with band energies, 2 runs (11 atoms, 75 k-points): 6 s (bands at 1 k-point) and 12 s (bands at 113 k-points) on 4 vCPUs (AMD EPYC).", "r²SCAN single point with band energies, 4 runs (11 atoms, 75 k-points): from 10 s (bands at 320 k-points) to 21 s (bands at 259 k-points) on 16 vCPUs, summing to 66 s.", "BoltzTraP2, band interpolation and Boltzmann transport (11 atoms, 5 bands, 617 irreducible k-points): 11 s on 4 vCPUs (AMD EPYC).", "Together these used 20 vCPU-minutes."]}}